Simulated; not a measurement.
{"formula": "V4Ge2C", "space_group": "Pbam", "property": "electric field gradients and quadrupole couplings", "method": {"name": "r²SCAN", "program": "dft", "known_error": "In our tests on 74 crystals, 83 quadrupole couplings of various elements lay typically 10% from the measured ones, and within 25% four times in five, though small ones can be far off."}, "notes": ["The gradients are for atoms at rest. Vzz is the tensor's principal value of largest size. A coupling is the size of eQVzz/h, for the isotope's tabulated quadrupole moment Q (Stone, IAEA, INDC(NDS)-0833, 2021). A site's number counts its element's sites in the structure's order."], "caution": "Some of these results are doubtful; see the notes after them.", "values": {"sites": {"V1": {"Vzz_1e21_V_per_m2": 4.77, "asymmetry": 0.43, "Vzz_axis": "at 85° to its shortest bond (to C)", "isotope": "51V", "quadrupole_coupling_size_MHz": 6.0, "highest_NQR_line_MHz": 1.26}, "V2": {"Vzz_1e21_V_per_m2": -4.67, "asymmetry": 0.42, "Vzz_axis": "towards a neighbouring C", "isotope": "51V", "quadrupole_coupling_size_MHz": 5.88, "highest_NQR_line_MHz": 1.24}, "Ge": {"Vzz_1e21_V_per_m2": -11.1, "asymmetry": 0.3, "isotope": "73Ge", "quadrupole_coupling_size_MHz": 52.8, "highest_NQR_line_MHz": 8.73}, "C": {"Vzz_1e21_V_per_m2": -0.22, "asymmetry": 0.4}}}, "structure": {"cell": {"a": 6.539, "b": 9.124, "c": 3.006}, "sites": [["V", "4g", 0.1759, 0.0794, 0], ["V", "4h", 0.1367, 0.8024, 0.5], ["Ge", "4g", 0.0662, 0.3629, 0], ["C", "2b", 0, 0, 0.5]], "relaxed_in": "r²SCAN", "starting_structure": "a calculated one from the Alexandria database"}, "ground_state": {"method": "r²SCAN", "program": "dft", "energy_above_hull_meV_per_atom": 47, "magnetic_order": "none"}, "notes_on_the_results": {"notes": ["By Löwdin's projections, V1's d orbitals hold 3.93 electrons, and dxy + dx²−y² − (dxz + dyz)/2 − dz² is +0.06, with z along the axis of Vzz; V2's d orbitals hold 4.04 electrons, and dxy + dx²−y² − (dxz + dyz)/2 − dz² is −0.01, with z along the axis of Vzz. These counts move charge from anions to cations, so they compare only between sites with like neighbours, and to about 0.03 electron. A positive imbalance makes Vzz more positive, but uneven p orbitals, which aren't counted, often outweigh it.", "At Ge and C, a coarser mesh of k-points may change the gradient by up to a quarter, or by 0.04 × 10²¹ V/m² where it is small."]}, "run_times": {"this_property": ["r²SCAN single point with electric field gradients, 2 runs (14 atoms): 10 s (480 k-points) and 15 s (980 k-points) on 16 vCPUs (AMD EPYC).", "r²SCAN single point (14 atoms, 480 k-points): 16 s on 16 vCPUs (AMD EPYC).", "Together these used 11 vCPU-minutes."]}}